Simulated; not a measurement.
{"formula": "TiNiAs", "space_group": "Pnma", "property": "electron–phonon coupling and superconductivity", "method": {"name": "Harmonic phonons and their coupling to the electrons by linear response in r²SCAN, without spin–orbit coupling, and then the isotropic Eliashberg equations, with an assumed μ* of 0.13, the conventional value (arXiv:cond-mat/9604124), which we take at the phonons' root mean square energy", "program": "dft", "known_error": "In our tests on 39 superconductors it gave 0.3 to 5.5 times the measured transition temperature, and typically 1.3 times, on 20 its λ was typically 1.5 times the value inferred from experiment, and a few metals that hardly superconduct, or don't, got transitions of up to 12 K."}, "notes": ["The mesh of phonons stands for a supercell 11 Å wide. The electrons' smearing of 0.4 eV, with which the phonons were calculated, can hide a weak charge-density wave. For the sums over the Fermi surface, the phonons and their coupling were interpolated onto a much denser mesh.", "In our test, V and two compounds of Ni got three to five times their measured transitions, and other crystals that are rich in V, Cr or Ni may too.", "Our own script gets the gap at 0 K, which is Δ and not 2Δ, from the isotropic transition by Mitrović's fit, the coherence length from that gap, and the penetration depth from λ and the plasma energy, as means over directions for a crystal without defects."], "caution": "Some of these results are doubtful; see the notes after them.", "values": {"electron_phonon_coupling_lambda": 0.41, "lambda_by_the_element_that_moves": {"Ti": 0.11, "Ni": 0.17, "As": 0.14}, "three_lowest_branches_share_of_lambda_percent": 20, "most_strongly_coupled_share_of_the_zone_that_gives_half_of_lambda_percent": 42, "superconducting_temperature_K": 0.41, "superconducting_temperature_at_other_mu_star_K": {"0.10": 0.92, "0.16": 0.14}, "superconducting_temperature_anisotropic_K": 0.48, "superconducting_temperature_by_mcmillans_formula_K": 0.47, "superconducting_temperature_by_allen_and_dynes_formula_K": 0.47, "superconducting_gap_meV": 0.062, "london_penetration_depth_nm": 110, "coherence_length_nm": 460, "sommerfeld_coefficient_with_phonon_enhancement_mJ_per_K2_per_mol_of_formula_units": 6.5, "states_of_both_spins_at_fermi_level_per_eV_per_atom": 0.65, "plasma_energy_eV": 2.1, "root_mean_square_fermi_speed_1e6_m_per_s": 0.19, "coupling_weighted_logarithmic_mean_phonon_energy_meV": 18, "coupling_weighted_root_mean_square_phonon_energy_meV": 21, "lambda_times_mean_square_phonon_energy_meV2": 190, "phonon_energy_below_which_half_of_lambda_lies_meV": 18, "highest_phonon_energy_meV": 38}, "structure": {"cell": {"a": 6.213, "b": 3.702, "c": 7.101}, "sites": [["Ti", "4c", 0.0247, 0.25, 0.1778], ["Ni", "4c", 0.1485, 0.25, 0.565], ["As", "4c", 0.2683, 0.25, 0.8788]], "relaxed_in": "r²SCAN", "starting_structure": "a calculated one from the Materials Project"}, "ground_state": {"method": "r²SCAN", "program": "dft", "energy_above_hull_meV_per_atom": 0, "magnetic_order": "none"}, "notes_on_the_results": {"notes": ["The anisotropic transition temperature is from equations that let the gap vary over the Fermi surface, and follow the density of states away from the Fermi level. At a quarter of that temperature, the middle 90% of the states at the Fermi level have gaps of 0.047 to 0.086 meV, a spread of 56% of their mean. With a transition under 1 K, that spread is unsure, and isn't among the values.", "With an eighth of the points on the mesh for the Fermi surface, λ comes out within 1%, and the transition within 0.1 K. The full mesh's density of states is within 3% of the converged one. The phonons' own mesh wasn't refined. At q = (0, 0, 0.5), q = (0, 0.5, 0), q = (0, 0.5, 0.5), q = (0.5, 0, 0.5), q = (0.5, 0.5, 0) and q = (0.5, 0.5, 0.5) in the reciprocal axes of the cell that is given, where a distortion would double the primitive cell, the phonons are merely interpolated, so an instability there could be missed.", "The remaining notes are on the crystal's structure and ground state.", "Learned potentials relaxed some other structures of this formula and put them higher, and DFT didn't calculate them, so one may still be lower."]}, "run_times": {"this_property": ["r²SCAN single point, 2 runs (12 atoms): 13 s (60 k-points) and 48 s (540 k-points) on 4 vCPUs (Intel Xeon).", "r²SCAN relaxation (12 atoms, 240 k-points, 3 steps): 19 s on 16 vCPUs (Intel Xeon).", "r²SCAN DFPT electron–phonon coupling with its ground state, Boltzmann resistivity and Eliashberg equations (12 atoms, 324 k-points, 12-point q-mesh, 6,144-point fine k- and q-mesh): 65 min on 60 vCPUs (Intel Xeon).", "Together these used 65 vCPU-hours."]}}